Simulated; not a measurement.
{"formula": "HgTiI3", "space_group": "P-6c2", "property": "band gap", "method": {"name": "HSE06, without phonons or spin–orbit coupling, but for the values that name the coupling", "program": "dft", "known_error": "In our tests on 44 magnetic insulators of 3d metals, HSE06 missed the measured gap, mostly an edge of absorption, by 0.7 eV on average, and was usually too wide."}, "notes": ["HSE06's band edges were sought on its k-mesh, at points where the ground state's bands lie at or near their edges, and where its own levels pointed to a narrower gap. So a place that symmetry doesn't fix is usually taken from those bands, and is only rough.", "HSE06 can hold up moments and open a false gap in a compound that is really a metal, as many with one d electron or a mixed valence are.", "That is with the moments along c, and is only an estimate, since a magnet's band edges may be other states in the two methods.", "Coordinates of k are in the reciprocal axes of the conventional cell.", "The remaining notes are on the crystal's structure and ground state.", "r²SCAN+U+rVV10 can choose the wrong magnetic order, or give one to a crystal that really has none.", "A U can give moments to a compound with one d electron that really has none, as it does the metal SrVO₃, and VO₂, whose ions really pair."], "structure": {"cell": {"a": 8.521, "c": 6.679}, "sites": [["Hg", "2a", 0, 0, 0], ["Ti", "2c", "1/3", "2/3", 0], ["I", "6k", 0.0571, 0.4103, 0.25]], "relaxed_in": "r²SCAN+U+rVV10 (U = 1.4 eV on Ti)", "starting_structure": "a calculated one, made by putting other elements into a structure from the Materials Project or the Crystallography Open Database and relaxing it with the learned potential PET-OMat"}, "values": {"band_gap_eV": 1.06, "gap_type": "indirect", "valence_top_at": "K", "conduction_bottom_at": "near k = (0.33, 0.33, 0.43)", "least_direct_gap_eV": 1.18, "least_direct_gap_at": "K", "band_gap_with_spin_orbit_eV": 1.07, "sizes_of_the_largest_moments_within_atomic_spheres_μB": {"Ti": 0.87}}, "ground_state": {"method": "r²SCAN+U+rVV10", "program": "dft", "energy_above_hull_meV_per_atom": 122, "band_gap_eV": 0.61, "band_gap_with_spin_orbit_eV": 0.62, "magnetic_order": "antiferromagnetic"}, "notes_on_the_results": {"notes": ["The gap with spin–orbit coupling is HSE06's, plus the 0.01 eV that the coupling adds to the gap in r²SCAN+U+rVV10 on this structure."]}, "run_times": {"this_property": ["HSE06 single point with band energies, 2 runs (10 atoms, 3×3×3 k-mesh, spin-polarised): 58 s (bands at 4 k-points) and 95 s (bands at 5 k-points) on 16 vCPUs (AMD EPYC).", "PBEsol+U single point, 2 runs (10 atoms, 12 k-points, spin-polarised): 6 s each on 4 vCPUs (AMD EPYC).", "PBEsol+U search for the lowest filling of the orbitals (10 atoms, 12 k-points, spin-polarised, light settings): 37 s on 4 vCPUs (AMD EPYC).", "Together these used 44 vCPU-minutes."]}}